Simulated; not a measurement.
{"series": "Ir at the interfaces of Cu (fcc)", "what_changes": "the other material or the faces that meet", "about": "These values are gathered from the members' own records, and the series may have further members that aren't given here. A pair of members is compared in the methods that have both. The methods disagree on it if two put it in opposite orders, each by more than any stated margin, and it's otherwise too close to tell if one is within that margin. Signs are counted likewise. A percentage is null where the mean size is within the margin. Agreement between methods doesn't show that they're right.", "quantities": [{"quantity": "segregation energy, in eV: the guest's lowest form at the interface less its lowest in the bulk, so negative where it's bound", "methods_and_checks": ["r²SCAN relaxations, from a learned potential's search, with the other methods as single points on those structures, scaled to their own lattices. They're at 0 K, with one guest in a small periodic cell. In our tests on 6 cases at interfaces, twice the area moved the lowest segregation energy by 0.04 eV on average (8% of the mean size, and at most 0.11 eV), and the change in the work of separation by 0.07 eV on average (8% of the mean size, and at most 0.18 eV). Harder searches on other potentials found a form over 0.05 eV lower, in the bulk or at the interface, in none of 20 random cases, and on the faces in 4 of 20. None of those tests had a compound wire or SiO2. Too few measurements could be compared to pass or fail our segregation energies at interfaces. Against the only one, a loosely measured enthalpy at Al's interface with Al₂O₃, r²SCAN bound the guest too weakly, by 57% of the measured size."], "members": [{"member": "coincidence interface of Cu(111) with N-terminated TiN(111)", "r²SCAN": 0.02, "PBEsol": 0.01, "RPBE": -0.01}, {"member": "coincidence interface of Cu(111) with β-Si3N4(0001)", "r²SCAN": -0.31, "PBEsol": -0.3, "RPBE": -0.32}, {"member": "coincidence interface of Cu(111) with Ru(0001)", "r²SCAN": -0.17, "PBEsol": -0.21, "RPBE": -0.2}, {"member": "coincidence interface of Cu(111) with bcc Ta(110)", "r²SCAN": -1.18, "PBEsol": -1.13, "RPBE": -1.12}], "agreement": {"margin": 0.05, "all methods": {"on_each_member's_sign": {"agree": 3, "disagree": 0, "too_close_to_tell": 1}, "on_each_pair's_order": {"agree": 6, "disagree": 0}}, "PBEsol against r²SCAN": {"on_each_member's_sign": {"agree": 3, "disagree": 0, "too_close_to_tell": 1}, "on_each_pair's_order": {"agree": 6, "disagree": 0}, "mean_difference": 0.0025, "mean_absolute_difference_as_percent_of_the_mean_size": 6.5, "mean_absolute_difference_in_changes_between_members_as_percent_of_their_mean_size": 7.8}, "RPBE against r²SCAN": {"on_each_member's_sign": {"agree": 3, "disagree": 0, "too_close_to_tell": 1}, "on_each_pair's_order": {"agree": 6, "disagree": 0}, "mean_difference": -0.0025, "mean_absolute_difference_as_percent_of_the_mean_size": 7.7, "mean_absolute_difference_in_changes_between_members_as_percent_of_their_mean_size": 7.8}}}, {"quantity": "change in the ideal work of separation, in eV for each guest, when the interface is parted into two free faces, with the guest on the face of the wire", "methods_and_checks": ["r²SCAN relaxations, from a learned potential's search, with the other methods as single points on those structures, scaled to their own lattices. They're at 0 K, with one guest in a small periodic cell. In our tests on 6 cases at interfaces, twice the area moved the lowest segregation energy by 0.04 eV on average (8% of the mean size, and at most 0.11 eV), and the change in the work of separation by 0.07 eV on average (8% of the mean size, and at most 0.18 eV). Harder searches on other potentials found a form over 0.05 eV lower, in the bulk or at the interface, in none of 20 random cases, and on the faces in 4 of 20. None of those tests had a compound wire or SiO2. This sort missed its lab check, of the sign of a guest's effect on adhesion. With the guest in the lowest form that counted on either face, r²SCAN (in some cases r²SCAN+rVV10) had the right sign in 12 of 13 cases where it lowers a measured adhesion, and in 6 of 11 where it raises one (3 of 11 before we found values on oxides' faces unsound, and stopped counting them). With the guest kept on the wire's face those were 9 of 13 and 9 of 11. Most of the measurements are loose, and a bare face can be far more reactive than a real one."], "members": [{"member": "coincidence interface of Cu(111) with N-terminated TiN(111)", "r²SCAN": 0.14, "PBEsol": 0.15, "RPBE": 0.15}, {"member": "coincidence interface of Cu(111) with β-Si3N4(0001)", "note": "The clean Cu parts more easily within itself, so this isn't where the joint would break, and its own atoms may also gain by staying on the other face. So its faces are metastable, and the value of a guest that disturbs them is unsure by up to about 0.7 eV. The bare Si3N4 is rough and soft. ", "r²SCAN": 0.38, "PBEsol": 0.37, "RPBE": 0.36}, {"member": "coincidence interface of Cu(111) with Ru(0001)", "note": "The clean Cu parts more easily within itself, so this isn't where the joint would break, and its own atoms may also gain by staying on the other face.", "r²SCAN": 0.32, "PBEsol": 0.4, "RPBE": 0.41}, {"member": "coincidence interface of Cu(111) with bcc Ta(110)", "note": "The clean Cu parts more easily within itself, so this isn't where the joint would break, and its own atoms may also gain by staying on the other face.", "RPBE": 1.32}]}, {"quantity": "change in the ideal work of separation, in eV for each guest, when the interface is parted into two free faces, with the guest on the face of the other material", "methods_and_checks": ["r²SCAN relaxations, from a learned potential's search, with the other methods as single points on those structures, scaled to their own lattices. They're at 0 K, with one guest in a small periodic cell. In our tests on 6 cases at interfaces, twice the area moved the lowest segregation energy by 0.04 eV on average (8% of the mean size, and at most 0.11 eV), and the change in the work of separation by 0.07 eV on average (8% of the mean size, and at most 0.18 eV). Harder searches on other potentials found a form over 0.05 eV lower, in the bulk or at the interface, in none of 20 random cases, and on the faces in 4 of 20. None of those tests had a compound wire or SiO2. This sort missed its lab check, of the sign of a guest's effect on adhesion. With the guest in the lowest form that counted on either face, r²SCAN (in some cases r²SCAN+rVV10) had the right sign in 12 of 13 cases where it lowers a measured adhesion, and in 6 of 11 where it raises one (3 of 11 before we found values on oxides' faces unsound, and stopped counting them). With the guest kept on the wire's face those were 9 of 13 and 9 of 11. Most of the measurements are loose, and a bare face can be far more reactive than a real one."], "members": [{"member": "coincidence interface of Cu(111) with N-terminated TiN(111)", "r²SCAN": 1.77, "RPBE": 1.77}, {"member": "coincidence interface of Cu(111) with β-Si3N4(0001)", "note": "The clean Cu parts more easily within itself, so this isn't where the joint would break, and its own atoms may also gain by staying on the other face. So its faces are metastable, and the value of a guest that disturbs them is unsure by up to about 0.7 eV. The bare Si3N4 is rough and soft. ", "r²SCAN": 1.51, "PBEsol": 1.43, "RPBE": 1.82}, {"member": "coincidence interface of Cu(111) with Ru(0001)", "note": "The clean Cu parts more easily within itself, so this isn't where the joint would break, and its own atoms may also gain by staying on the other face.", "r²SCAN": 1.44, "PBEsol": 1.56, "RPBE": 1.13}, {"member": "coincidence interface of Cu(111) with bcc Ta(110)", "note": "The clean Cu parts more easily within itself, so this isn't where the joint would break, and its own atoms may also gain by staying on the other face.", "r²SCAN": -0.08, "PBEsol": 0.19}]}]}